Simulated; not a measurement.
{"title": "an adsorbed TaF₂ taking F from the terrace, and leaving as TaF₃, on Ta(110) with 4 F on the cell's terrace", "sort": "a metal adatom's uptake of a ligand, and its desorption", "process": "chemical etching, by neutral molecules or atoms in a vacuum, with no ions, light or solvent", "equation": "*TaF₂ + *F → TaF₃(g)", "notation": "A star marks an atom or group that is bound to the metal, and (g) one molecule in the gas. The adatom is written with every ligand that touches it, whether or not that also touches the terrace.", "surface": "Ta(110), with one Ta adatom as *TaF₂, and 4 further F on the terrace in each cell (3.3 per nm²). A learned potential relaxed 240 arrangements, and DFT 3 of the lowest that have just those ligands on the adatom, a further F near it and a whole terrace. The lowest that kept those ligands and the terrace in DFT began the search for paths. But the energies count from a form that r²SCAN+rVV10 puts about 0.10 eV lower. It came from a later check, which compared the minima that DFT had already met with any new ones that a learned potential proposed and DFT relaxed, with the further F at any distance. Another may be lower still.", "series": [{"series": "A metal's adatom takes a ligand from the terrace and desorbs (the element that it takes: F; the atoms of that element that it already has: 2; its other ligands, which are O atoms: 0; the atoms of that element on the cell's terrace: 4)", "what_changes": "the metal and its face", "here": "Ta on Ta(110)"}, {"series": "A metal's adatom takes a ligand from the terrace and desorbs (the metal and its face: Ta on Ta(110); the atoms of that element that it already has: 2; its other ligands, which are O atoms: 0; the atoms of that element on the cell's terrace: 4)", "what_changes": "the element that it takes", "here": "F"}, {"series": "A metal's adatom takes a ligand from the terrace and desorbs (the metal and its face: Ta on Ta(110); the element that it takes: F; its other ligands, which are O atoms: 0; the atoms of that element on the cell's terrace: 4)", "what_changes": "the atoms of that element that it already has", "here": 2}, {"series": "A metal's adatom takes a ligand from the terrace and desorbs (the metal and its face: Ta on Ta(110); the element that it takes: F; the atoms of that element that it already has: 2; the atoms of that element on the cell's terrace: 4)", "what_changes": "its other ligands, which are O atoms", "here": 0}, {"series": "A metal's adatom takes a ligand from the terrace and desorbs (the metal and its face: Ta on Ta(110); the element that it takes: F; the atoms of that element that it already has: 2; its other ligands, which are O atoms: 0)", "what_changes": "the atoms of that element on the cell's terrace", "here": 4}], "method": {"slab": "The slab was cut from the bulk crystal, with 4 atomic layers. The lowest 2 are held at the bulk's places. For this record DFT relaxed all but the 32 held atoms of the slab's 71 (Ta₆₅F₆), in a periodic cell of 11.41 by 11.41 Å at 109° (1.23 nm²) that is 22.5 Å high.", "dft": "Plane-wave PAW DFT, with a cutoff of 570 eV (around which the plane waves fade out), a 3×3 mesh of k-points shifted from Γ by 0.5 and 0.5 of a step, Gaussian smearing of 0.2 eV and a dipole correction. Each gas is one molecule in a box, at the same cutoff. Structures were converged on r²SCAN+rVV10's own forces, to 0.03 eV/Å unless a doubt says otherwise, by our optimiser, in which a learned potential only chooses the next point. Each energy is then a single point with a search for lower electronic states, magnetic ones included. The values in rev-vdW-DF2 and RPBE are such single points on r²SCAN+rVV10's structures, and not those methods' own minima or saddles. RPBE has no dispersion term, so can put a state that dispersion binds, as it does a large adsorbed molecule, far too high.", "search": "Paths were searched with the potential PET-MAD (PET-MAD-S 1.6, learned from r²SCAN without spin), with D3(BJ) added. From 4 choices of reacting atoms it relaxed 384 poses with the bonds half made, tried to climb from 17 of them to saddles, and drove the bonds from 40 other starts, and found 42 paths, repeats included. The choices were of these sorts: with F pulled along the terrace; with F pulled off the terrace. 5 of the lowest paths were then tried in DFT. The record gives the lowest, preferring those without side reactions. Each saddle has a negative curvature in DFT, and was followed down on both sides. A lower path, or another reaction altogether, may exist. Beside those counts, a second search from 46 new starts, with another learned potential, offered DFT one further path. The path that is given came from it. A further search with the first potential set a terrace's F down all around the group, and pulled it in from 6 places where it came to rest. That gave no path, or none that looked clearly better, for DFT to follow. The path leaves out a move of over 1 Å on the terrace. So a learned potential tried 363 hops, turns and uptakes, in search of a whole route, with any minima that the terrace's symmetry or an exchange of like atoms relates taken as one. DFT sized 3 routes, by a few steps of relaxation at new minima, and across the proposed modes of new saddles.", "zero_point_terms": "They are harmonic, from the vibrations of 8 atoms at and around the reacting bonds, with all the others held.", "warnings": "The optimiser's points go through the program's interface for dynamics, which can warn of a trajectory's energy whenever the search jumps to an unrelated structure. A real change of electronic state at a given structure shows against its single point, and is then listed as a doubt."}, "known_errors": ["This sort of step hasn't been checked against measurements. In a related check of 14 measured bonds of H, O, Cl and I atoms to metals, r²SCAN+rVV10 overbound by a mean 12% (28% in the four with a halogen), where RPBE erred by 5%.", "In 25 such steps whose site and path were searched again, from other seeds and harder, the barrier moved by a mean 0.09 eV (16%). It fell by 0.1 to 0.2 eV in four, and rose by 0.1 to 0.5 eV in six. ", "Energies are electronic ones, extrapolated to no smearing, with no zero-point, thermal or entropy terms and no spin–orbit coupling. They hold for this slab and coverage, and the slab's size wasn't varied for this case.", "The adatom stands for one that a step edge, an ion or earlier etching has supplied, and the cost of making it isn't included. Real metals often etch through a thicker reacted layer, or as dimers and trimers, which weren't calculated."], "doubts": ["Some of these results are doubtful; see the notes after them."], "reacting_bonds": {"mechanism_searched": "The adatom binds one more F, which may also stay bound to the terrace. The path ends at the adsorbed TaF₃, if that has a minimum, and the desorption is then given only as an energy.", "bonds_to_form": ["Ta65–F69"], "bonds_free_to_break_or_stay": ["Ta57–F69"]}, "outcome": "Two saddles were found on the path. The step's largest rise is from the surface before the step to the products apart. The barrier counts from before a move of 2.5 Å to the path's start, whose own saddle wasn't located. At the path's end the new ligand is on 1 terrace atom.", "values": [{"quantity": "barrier", "definition": "The energy of saddle 2 less that of the surface before the step. It's the path's largest rise from a minimum to a later saddle. The path itself starts 0.09 eV above the latter, and no saddle between those two was converged.", "eV": {"r²SCAN+rVV10": 1.15, "rev-vdW-DF2": 1.06, "RPBE": 1.05}, "agreement": "The slab's 2 methods with dispersion span 0.09 eV, or 8% of r²SCAN+rVV10's value.", "zero_point_term_to_add_eV": {"r²SCAN+rVV10": -0.01}}, {"quantity": "reverse barrier", "definition": "The energy of saddle 2 less that of the path's end. It's the largest such rise on the way back from the path's end, from a minimum that has the new bond, and before any clearly lower one that lacks it.", "eV": {"r²SCAN+rVV10": 0.07, "rev-vdW-DF2": 0.07, "RPBE": 0.13}, "agreement": "The slab's 2 methods with dispersion span 0.00 eV.", "zero_point_term_to_add_eV": {"r²SCAN+rVV10": -0.01}}, {"quantity": "largest rise", "definition": "Each method's own largest rise from one state to a later one, between the reactants and the products, among the states that it calculated. In r²SCAN+rVV10 it's from the surface before the step to the products apart.", "eV": {"r²SCAN+rVV10": 4.75, "rev-vdW-DF2": 4.08, "RPBE": 2.95}, "agreement": "The slab's 2 methods with dispersion span 0.67 eV, or 14% of r²SCAN+rVV10's value.", "zero_point_term_to_add_eV": {"r²SCAN+rVV10": -0.02}}, {"quantity": "reaction energy", "definition": "The energy of the products apart less that of the surface before the step. It's negative where the step releases energy. The surface after is the lowest of 4 relaxed forms.", "eV": {"r²SCAN+rVV10": 4.75, "rev-vdW-DF2": 4.08, "RPBE": 2.95}, "agreement": "The slab's 2 methods with dispersion agree on the sign, and span 0.67 eV, or 14% of r²SCAN+rVV10's value. RPBE, without dispersion, has the same sign as r²SCAN+rVV10.", "zero_point_term_to_add_eV": {"r²SCAN+rVV10": -0.02}}, {"quantity": "reaction energy before anything leaves", "definition": "The energy of the path's end less that of the surface before the step. The path's end may not be the adsorbed product's lowest form.", "eV": {"r²SCAN+rVV10": 1.08, "rev-vdW-DF2": 0.99, "RPBE": 0.92}, "agreement": "The slab's 2 methods with dispersion agree on the sign, and span 0.09 eV, or 8% of r²SCAN+rVV10's value. RPBE, without dispersion, has the same sign as r²SCAN+rVV10.", "zero_point_term_to_add_eV": {"r²SCAN+rVV10": 0.0}}, {"quantity": "desorption energy of what leaves", "definition": "The energy of the products apart less that of the path's end. It includes the surface's relaxation afterwards, and no barrier to it was searched for. The path's end may not be the adsorbed product's lowest form.", "eV": {"r²SCAN+rVV10": 3.67, "rev-vdW-DF2": 3.09, "RPBE": 2.04}, "agreement": "The slab's 2 methods with dispersion agree on the sign, and span 0.58 eV, or 16% of r²SCAN+rVV10's value. RPBE, without dispersion, has the same sign as r²SCAN+rVV10.", "zero_point_term_to_add_eV": {"r²SCAN+rVV10": -0.02}}, {"quantity": "reaction energy to the lowest adsorbed product found", "definition": "The energy of the lowest adsorbed product found, less that of the surface before the step. It came from a later check, which compared the minima that DFT had already met with any new ones that a learned potential proposed and DFT relaxed. No path to it is given. In it the adatom is on 4 terrace atoms, and has F at 1.90 Å (clear of the terrace), F at 2.03 Å (on 1 terrace atom) and F at 2.04 Å (on 1 terrace atom).", "eV": {"r²SCAN+rVV10": 0.78, "rev-vdW-DF2": 0.61, "RPBE": 0.37}, "agreement": "The slab's 2 methods with dispersion agree on the sign, and span 0.17 eV, or 22% of r²SCAN+rVV10's value. RPBE, without dispersion, has the same sign as r²SCAN+rVV10."}, {"quantity": "desorption energy from the lowest adsorbed product found", "definition": "The energy of the products apart less that of this adsorbed product. No barrier to it was searched for.", "eV": {"r²SCAN+rVV10": 3.97, "rev-vdW-DF2": 3.47, "RPBE": 2.58}, "agreement": "The slab's 2 methods with dispersion agree on the sign, and span 0.50 eV, or 13% of r²SCAN+rVV10's value. RPBE, without dispersion, has the same sign as r²SCAN+rVV10."}], "rate_constants": {"about": "log₁₀ of rates in s⁻¹ over one saddle at one site, by harmonic transition-state theory. Each takes its method's energies, and r²SCAN+rVV10's quantum vibrations of the atoms that the zero-point terms cover, with those under 50 cm⁻¹ raised to that. The spread is that of the methods with dispersion. It isn't the whole error, since tunnelling, other paths, anharmonic motion and the other atoms' entropy are left out. None is given where a barrier is too low for the theory, or from a molecule that the method binds by under 3kT. They haven't been checked against measurements, and aren't rates of growth or etching.", "tables": [{"of": "From the surface before the step over saddle 2. The products lie above this saddle, so the whole step can be far slower.", "rates": [{"celsius": 25, "log10_per_second": {"r²SCAN+rVV10": -6.7, "rev-vdW-DF2": -5.1, "RPBE": -4.9}, "spread_in_decades": 1.6}, {"celsius": 250, "log10_per_second": {"r²SCAN+rVV10": 1.7, "rev-vdW-DF2": 2.6, "RPBE": 2.7}, "spread_in_decades": 0.9}, {"celsius": 600, "log10_per_second": {"r²SCAN+rVV10": 6.1, "rev-vdW-DF2": 6.7, "RPBE": 6.7}, "spread_in_decades": 0.6}]}, {"of": "Backwards from the path's end over saddle 2.", "rates": [{"celsius": 25, "log10_per_second": {"r²SCAN+rVV10": 11.4, "rev-vdW-DF2": 11.3, "RPBE": 10.3}, "spread_in_decades": 0.1}, {"celsius": 250, "log10_per_second": {"r²SCAN+rVV10": 11.8, "rev-vdW-DF2": 11.8, "RPBE": 11.3}, "spread_in_decades": 0.0}, {"celsius": 600, "log10_per_second": {"r²SCAN+rVV10": 12.1, "rev-vdW-DF2": 12.1, "RPBE": 11.7}, "spread_in_decades": 0.0}]}]}, "notes": ["In the surface after the step the other adsorbed F atoms are in the lowest arrangement that was relaxed for this record, so the energies to the gas include their rearranging."], "states": {"about": "All of these are r²SCAN+rVV10's, unless a key names another method. An atom's number is its place in the cell, and a bonded neighbour is any atom within about 1.3 times the sum of the covalent radii, which at a saddle can be a mere contact. Energies count from the surface before the step, with any arriving gas far away. An imaginary wavenumber is from DFT's curvature along a direction that the optimiser's model gave, so its size is a lower limit. Where a molecule has no bound empty level, its LUMO is a state of its box. A d band's centre is taken from 10 eV below the Fermi level to 5 eV above. The dipole is the whole cell's, and is positive where its positive end is on top.", "in_order": [{"state": "the surface before the step", "is": "a minimum", "energy_eV": 0.0, "lengths_Å": {"Ta65–F69": 5.72, "Ta57–F69": 3.8}, "bonded_neighbours_Å": {"Ta57": "F68 2.21, 10 Ta at 2.77 to 3.30", "Ta65": "F67 2.01, F66 2.01, Ta49 2.66, Ta54 2.67, Ta50 2.90, Ta53 2.90", "F69": "Ta58 2.20, Ta62 2.21, Ta63 2.28"}, "bader_charges_e": {"Ta57": 0.12, "Ta65": 0.7, "F69": -0.78}, "work_function_eV": 4.39, "d_band_centres_from_the_fermi_level_eV": {"Ta57": 0.53, "Ta65": 0.63}, "dipole_e_Å": 0.43}, {"state": "the path's start", "is": "a minimum", "energy_eV": 0.09, "lengths_Å": {"Ta65–F69": 4.29, "Ta57–F69": 2.11}, "other_bonds_since_the_reactants": "Ta52–F70, Ta55–F71 and Ta56–F71 formed, and Ta57–F68, Ta59–F70, Ta61–F71, Ta62–F69, Ta63–F69 and Ta64–F71 parted"}, {"state": "saddle 1", "is": "a saddle", "energy_eV": 0.7, "lengths_Å": {"Ta65–F69": 3.14, "Ta57–F69": 3.21}, "angles_deg": {"Ta57–F69–Ta65": 121}, "imaginary_wavenumber_per_cm": 50, "bonded_neighbours_Å": {"Ta57": "10 Ta at 2.67 to 3.42", "Ta65": "F67 1.99, F66 2.00, Ta49 2.60, Ta54 2.73, Ta50 2.89, Ta53 2.98", "F69": "Ta58 2.03, Ta54 2.42, Ta53 2.54"}, "bader_charges_e": {"Ta57": -0.09, "Ta65": 0.76, "F69": -0.78}, "work_function_eV": 4.37, "dipole_e_Å": 0.44, "other_bonds_since_the_reactants": "Ta52–F70, Ta53–F69, Ta54–F69, Ta55–F71 and Ta56–F71 formed, and Ta57–F68, Ta59–F70, Ta61–F71, Ta62–F69, Ta63–F69 and Ta64–F71 parted"}, {"state": "intermediate 1", "is": "a minimum", "energy_eV": 0.48, "lengths_Å": {"Ta65–F69": 3.66, "Ta57–F69": 4.48}, "bonded_neighbours_Å": {"Ta57": "10 Ta at 2.69 to 3.41", "Ta65": "F66 2.01, F67 2.01, Ta49 2.62, Ta54 2.68, Ta50 2.89, Ta53 2.92", "F69": "Ta58 2.18, Ta59 2.22, Ta54 2.26"}, "bader_charges_e": {"Ta57": -0.13, "Ta65": 0.71, "F69": -0.8}, "work_function_eV": 4.33, "dipole_e_Å": 0.47, "other_bonds_since_the_reactants": "Ta52–F70, Ta54–F69, Ta55–F71, Ta56–F71 and Ta59–F69 formed, and Ta57–F68, Ta59–F70, Ta61–F71, Ta62–F69, Ta63–F69 and Ta64–F71 parted"}, {"state": "saddle 2", "is": "a saddle", "energy_eV": 1.15, "lengths_Å": {"Ta65–F69": 2.14, "Ta57–F69": 4.36}, "angles_deg": {"Ta57–F69–Ta65": 102}, "imaginary_wavenumber_per_cm": 88, "bonded_neighbours_Å": {"Ta57": "10 Ta at 2.71 to 3.36", "Ta65": "F67 1.97, F66 2.04, F69 2.14, Ta54 2.63, Ta49 2.75, Ta53 2.94, Ta50 2.96", "F69": "Ta65 2.14, Ta54 2.18"}, "bader_charges_e": {"Ta57": -0.11, "Ta65": 1.06, "F69": -0.78}, "work_function_eV": 4.37, "dipole_e_Å": 0.44, "other_bonds_since_the_reactants": "Ta50–F68, Ta52–F70, Ta54–F69, Ta55–F71 and Ta56–F71 formed, and Ta57–F68, Ta58–F69, Ta59–F70, Ta61–F71, Ta62–F69, Ta63–F69 and Ta64–F71 parted"}, {"state": "the path's end", "is": "a minimum", "energy_eV": 1.08, "lengths_Å": {"Ta65–F69": 2.04, "Ta57–F69": 5.01}, "bonded_neighbours_Å": {"Ta57": "10 Ta at 2.71 to 3.34", "Ta65": "F67 1.99, F66 2.02, F69 2.04, Ta54 2.70, Ta49 2.70, Ta53 2.93, Ta50 2.96", "F69": "Ta65 2.04, Ta54 2.18"}, "bader_charges_e": {"Ta57": -0.12, "Ta65": 1.14, "F69": -0.74}, "work_function_eV": 4.39, "dipole_e_Å": 0.43, "other_bonds_since_the_reactants": "Ta50–F68, Ta52–F70, Ta54–F69, Ta55–F71 and Ta56–F71 formed, and Ta57–F68, Ta58–F69, Ta59–F70, Ta61–F71, Ta62–F69, Ta63–F69 and Ta64–F71 parted"}, {"state": "the surface after the step", "is": "a minimum", "bonded_neighbours_Å": {"Ta57": "F68 2.26, 10 Ta at 2.78 to 3.31"}, "bader_charges_e": {"Ta57": 0.09}, "work_function_eV": 4.79, "dipole_e_Å": 0.17}, {"state": "the leaving gas", "is": "a molecule of TaF₃", "lengths_Å": {"Ta65–F69": 1.83}, "bonded_neighbours_Å": {"Ta65": "F69 1.83, F67 1.83, F66 1.83", "F69": "Ta65 1.83"}, "bader_charges_e": {"Ta65": 2.0, "F69": -0.67}, "homo_lumo_gap_eV": {"r²SCAN+rVV10": 2.13}}]}, "structures": {"about": "Positions in Å of the reacting groups and the atoms that hold them, with the vacuum along +z. The minima and saddles are r²SCAN+rVV10's. The slab is periodic in its plane, so two bonded atoms may be printed a cell apart.", "the path's start": "Ta49 3.74 5.34 12.78; Ta50 2.94 8.18 13.10; Ta53 6.56 5.24 13.09; Ta54 5.75 8.12 12.79; Ta57 9.44 5.29 12.91; Ta58 8.67 8.15 12.98; Ta65 4.75 6.71 14.82; F66 6.39 5.61 15.20; F67 3.11 7.83 15.20; F69 9.02 6.68 14.44", "saddle 1": "Ta49 3.71 5.30 12.75; Ta50 2.90 8.17 13.09; Ta53 6.57 5.28 13.15; Ta54 5.69 8.07 12.95; Ta57 9.45 5.33 12.77; Ta58 8.63 8.19 12.93; Ta65 4.50 6.55 14.88; F66 6.11 5.45 15.28; F67 2.95 7.77 15.21; F69 7.50 7.31 14.37", "saddle 2": "Ta49 3.80 5.34 12.80; Ta50 2.88 8.06 13.16; Ta53 6.62 5.18 13.11; Ta54 5.75 8.12 12.84; Ta57 9.49 5.38 12.79; Ta58 8.64 8.15 12.96; Ta65 4.89 6.74 14.90; F66 6.51 5.53 15.17; F67 3.29 7.80 15.37; F69 6.64 7.97 14.83", "the path's end": "Ta49 3.77 5.31 12.76; Ta50 2.87 8.04 13.17; Ta53 6.61 5.25 13.14; Ta54 5.74 8.10 12.97; Ta57 9.47 5.37 12.81; Ta58 8.65 8.12 12.87; Ta65 4.72 6.57 14.95; F66 6.43 5.53 15.23; F67 3.23 7.83 15.33; F69 6.00 8.15 15.13"}, "notes_on_the_results": {"doubts": ["By the path's start, Ta52–F70 formed, and Ta59–F70 parted too. The equation doesn't show that, and the energies include it.", "By saddle 2, Ta64–F71 parted too. The equation doesn't show that, and the energies include it.", "The single point of the leaving gas has a force of 0.37 eV/Å, where the run that made its structure had 0.01."]}, "run_times": ["search for an adatom's site with the learned potential PET-MAD and D3(BJ), 2 runs (71 atoms): 287 to 415 s each on 16 vCPUs (AMD EPYC).", "r²SCAN+rVV10 relaxation, with the learned potential PET-MAD choosing the steps, 13 runs (67 to 71 atoms): 311 to 1,803 s each on 16 vCPUs (AMD EPYC, AMD EPYC 9755, Intel Xeon, Intel Xeon 6975P-C).", "a run of the DFT code that needed more memory, 2 runs (71 atoms): 769 to 1,790 s each on 16 vCPUs (AMD EPYC, Intel Xeon).", "r²SCAN+rVV10 single point, with a search for lower electronic states, 2 runs (71 atoms): 1,517 to 1,535 s each on 32 vCPUs (Intel Xeon).", "r²SCAN+rVV10 single point, with a search for lower electronic states, 16 runs (67 to 71 atoms): 1,751 to 5,417 s each on 16 vCPUs (AMD EPYC, AMD EPYC 9755, Intel Xeon, Intel Xeon 6975P-C).", "r²SCAN+rVV10 relaxations of a molecule in the DFT code, from several shapes and spins (4 atoms): 2,294 s on 8 vCPUs (Intel Xeon).", "starts for a second search with the learned potential PET-MAD and D3(BJ), 2 runs (71 atoms): 253 to 258 s each on 8 vCPUs (AMD EPYC).", "searches for saddles and their ends with a learned potential, and not DFT, 9 runs (71 atoms): 21 to 136 s each on one shared H100.", "single points on a second search's paths with the learned potential PET-MAD and D3(BJ), 2 runs (71 atoms): 31 to 34 s each on 4 vCPUs (Intel Xeon).", "search for the step's paths with the learned potential PET-MAD and D3(BJ), 2 runs (71 atoms): 1,865 to 3,327 s each on 16 vCPUs (AMD EPYC).", "r²SCAN+rVV10 search for saddles and their ends in the DFT code, with the learned potential PET-MAD choosing the steps (71 atoms): 7,207 s on 16 vCPUs (AMD EPYC).", "relaxations with the learned potential PET-MAD and D3(BJ) (67 atoms): 230 s on 8 vCPUs (AMD EPYC).", "r²SCAN+rVV10 relaxation of a molecule in the DFT code, with the learned potential PET-MAD choosing the steps, 2 runs (4 atoms): 93 to 95 s each on 8 vCPUs (Intel Xeon).", "r²SCAN+rVV10 single point of a molecule in the DFT code, with a search for lower electronic states, 2 runs (4 atoms): 532 to 879 s each on 8 vCPUs (AMD EPYC 9755, Intel Xeon).", "rev-vdW-DF2 single point of a molecule in the DFT code, with a search for lower electronic states (4 atoms): 71 s on 8 vCPUs (Intel Xeon).", "RPBE single point of a molecule in the DFT code, with a search for lower electronic states (4 atoms): 47 s on 8 vCPUs (Intel Xeon).", "rev-vdW-DF2 single point, with a search for lower electronic states, 3 runs (71 atoms): 961 to 1,962 s each on 16 vCPUs (AMD EPYC 9755, Intel Xeon).", "RPBE single point, with a search for lower electronic states, 3 runs (71 atoms): 739 to 1,207 s each on 16 vCPUs (AMD EPYC, AMD EPYC 9755, Intel Xeon 6975P-C).", "rev-vdW-DF2 single points on 4 structures in the DFT code, with a search for lower electronic states (71 atoms): 6,702 s on 16 vCPUs (AMD EPYC 9755).", "RPBE single points on 4 structures in the DFT code, with a search for lower electronic states (71 atoms): 5,243 s on 16 vCPUs (AMD EPYC 9755).", "r²SCAN+rVV10 force constants by finite differences in the DFT code, 6 runs (67 to 71 atoms): 2,937 to 14,092 s each on 16 vCPUs (AMD EPYC 9755, Intel Xeon, Intel Xeon 6975P-C).", "r²SCAN+rVV10 force constants by finite differences in the DFT code (4 atoms): 279 s on 8 vCPUs (Intel Xeon).", "search for paths from an adatom's other sides with the learned potential PET-MAD and D3(BJ) (71 atoms): 971 s on 16 vCPUs (Intel Xeon).", "relaxations with a learned potential, and not DFT (71 atoms): 1 s on one shared H100.", "r²SCAN+rVV10 rough relaxation of a proposed saddle across its mode in the DFT code, with the learned potential PET-MAD choosing the steps, 8 runs (71 atoms): 288 to 492 s each on 16 vCPUs (AMD EPYC 9755, Intel Xeon 6975P-C).", "r²SCAN+rVV10 rough relaxation of a proposed minimum in the DFT code, with the learned potential PET-MAD choosing the steps, 5 runs (71 atoms): 355 to 449 s each on 16 vCPUs (AMD EPYC 9755)."]}